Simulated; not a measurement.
{"formula": "Li3Dy2TmSe6", "space_group": "C2/m", "property": "relaxed structure and formation energy", "method": {"name": "r²SCAN", "program": "our DFT code", "known_error": "On compounds of trivalent lanthanides with 4f in the core in our tests, it missed measured volumes by 1.5% and five formation enthalpies by 0.1 eV per atom on average. Its competing phases and elements may have used any of our builds. Put on one zero, their energies agreed within 0.13 meV per atom in nine of ten, but about one magnetic run in fifty ended in another state."}, "notes": ["A learned potential took the relaxation's first steps, and DFT finished it. No distortion of lower symmetry was looked for, except any that an order of spins or orbitals brings, so the crystal may be unstable against one.", "The hull is built from a list of measured and predicted phases of these elements, in the same method. Most of those were relaxed by a learned potential and then loosely by DFT, which in a few left the potential's cell as it was.", "A label such as Li1 counts that element's sites, in the structure's order.", "The formation energy is relative to bcc Li, hcp Dy (taken without spin, though weak 5d moments would lower that metal by about 20 meV per atom in r²SCAN with 4f frozen), hcp Tm (taken without spin, though weak 5d moments would lower that metal by about 25 meV per atom in r²SCAN with 4f frozen) and trigonal Se.", "Our list of phases has no other structure of this formula, so none was compared.", "Dy and Tm are calculated as trivalent, with their 4f electrons held in the core, so those moments and levels are left out. Their PAW files are pslibrary's, regenerated with an added f projector that was set by agreement with VASP.", "Holding 4f in the core leaves false steps in formation energy from one lanthanide to the next. The energy above the hull mostly cancels these steps. A frozen 4f shell overstates the lanthanides' contraction. In our r²SCAN tests against measured cells, insulators' volumes were typically 2% too large with Pr or Nd and 1 to 2% too small with Dy to Tm, against 0.5% too large with Y, La or Lu. Tm's empty 4f level may really lie below the conduction band, and narrow the gap.", "The gap in r²SCAN is typically 20 to 30% too narrow, by our tests."], "structure": {"cell": {"a": 6.992, "b": 12.112, "c": 6.887, "beta": 109.78}, "sites": [["Li", "2a", 0, 0, 0], ["Li", "4g", 0, 0.3341, 0], ["Dy", "4h", 0, 0.1667, 0.5], ["Tm", "2d", 0, 0.5, 0.5], ["Se", "4i", 0.2533, 0, 0.7499], ["Se", "8j", 0.2485, 0.335, 0.7505]], "relaxed_in": "r²SCAN", "before_relaxation": {"source": "a calculated one from the Alexandria database", "space_group": "C2/m", "cell": {"a": 7.02, "b": 12.16, "c": 6.902, "beta": 109.83}, "sites": [["Li", "2a", 0, 0, 0], ["Li", "4g", 0, 0.3337, 0], ["Dy", "4h", 0, 0.1667, 0.5], ["Tm", "2d", 0, 0.5, 0.5], ["Se", "4i", 0.2538, 0, 0.7519], ["Se", "8j", 0.2493, 0.3349, 0.7524]]}}, "values": {"formation_energy_eV_per_atom": -1.962, "energy_above_hull_meV_per_atom": 0, "band_gap_eV": 1.99, "gap_is_direct": false, "least_direct_gap_eV": 2.56, "density_g_per_cm3": 5.98, "volume_Å3_per_atom": 22.87, "magnetic_order_without_4f_moments": "none", "dimensions_of_bonding": 3, "is_polar": false, "nearest_neighbours_Å": {"Li–Se": 2.82, "Tm–Se": 2.82, "Dy–Se": 2.85}, "neighbours": {"Li1": "6 Se (4 at 2.83 and 2 at 2.86 Å) [LiSe₆ octahedron]", "Li2": "6 Se (2 at 2.82, 2 at 2.83 and 2 at 2.86 Å) [LiSe₆ octahedron]", "Dy": "6 Se at 2.85 Å [DySe₆ octahedron]", "Tm": "6 Se at 2.82 Å [TmSe₆ octahedron]", "Se1": "1 Tm at 2.82 Å, 3 Li (2 at 2.82 and 1 at 2.86 Å) and 2 Dy at 2.85 Å", "Se2": "1 Tm at 2.82 Å, 3 Li (2 at 2.83 and 1 at 2.86 Å) and 2 Dy at 2.85 Å"}, "shortest_distances_of_other_pairs_Å": {"Li–Tm": 3.99, "Li–Dy": 3.99}, "lowest_mixture_of_other_formulas": [{"formula": "LiDySe2", "space_group": "R-3m", "share_of_atoms": 0.667, "formation_energy_eV_per_atom": -1.963, "structure_is_from": "the Materials Project"}, {"formula": "LiTmSe2", "space_group": "R-3m", "share_of_atoms": 0.333, "formation_energy_eV_per_atom": -1.961, "structure_is_by_analogy": true}], "energy_above_that_mixture_meV_per_atom": 0}, "notes_on_the_results": {"notes": ["Through its 6 Se, each Li shares edges with 6 Li, 4 Dy and 2 Tm, and corners with 4 Dy and 2 Tm. Through its 6 Se, Dy shares edges with 6 Li, 3 Dy and 3 Tm, and corners with 6 Li. Through its 6 Se, Tm shares edges with 6 Li and 6 Dy, and corners with 6 Li.", "No moments survive from a start with parallel spins.", "The band gap is indirect, from a point near k = (0.12, 0.14, −0.03) to the zone-boundary point k = (0.5, 0.5, −0.5). The least direct gap lies at a point near k = (0.01, 0.75, 0). Here k is in the reciprocal axes of the conventional cell."]}, "run_times": {"relaxation_and_ground_state": ["The learned potential PET-OMat, first guess at the structure, which DFT may not use (12 atoms): 10 s on 4 vCPUs (Intel Xeon).", "Our DFT code, r²SCAN single point, 2 runs (12 atoms): 34 s (36 k-points, spin-polarised) and 46 s (135 k-points) on 4 vCPUs (Intel Xeon).", "Our DFT code, r²SCAN relaxation (12 atoms, 36 k-points, 6 steps): 28 s on 4 vCPUs (Intel Xeon).", "Our DFT code, r²SCAN single point with band energies (12 atoms, 36 k-points, bands at 65 k-points): 10 s on 16 vCPUs (Intel Xeon).", "Our DFT code, r²SCAN single point with band energies, 3 runs (12 atoms, 36 k-points): from 19 s (bands at 30 k-points) to 25 s (bands at 15 k-points) on 4 vCPUs (Intel Xeon), summing to 67 s.", "Together these used 15 vCPU-minutes."]}}